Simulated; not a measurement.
{"formula": "Y2HfO5", "space_group": "Pnma", "property": "elastic stiffness", "method": {"name": "r²SCAN, from the stresses under strains of about 1% with the atoms relaxed, at 0 K", "program": "dft", "known_error": "In our tests of r²SCAN on semiconductors and insulators without moments, the bulk modulus was typically 6% from the measured one (167 crystals), and the shear modulus 4%, mostly too high (57)."}, "notes": ["The constants are the independent ones, in Voigt's notation, with x along a and y in the plane of a and b.", "The first three moduli are a polycrystal's, as Hill's means of Reuss's and Voigt's bounds, and they give the sound speeds and the Debye temperature. The hydrostatic bulk modulus is a single crystal's, in the limit of zero pressure. The minimum conductivity is Cahill's estimate of what vibrations alone would carry in the same solid fully disordered, at high temperature, and isn't the crystal's.", "An elastically stable crystal can still have unstable vibrations.", "The values leave out spin–orbit coupling.", "The remaining notes are on the crystal's structure and ground state.", "The gap in r²SCAN is typically 20 to 30% too narrow, by our tests."], "values": {"bulk_modulus_GPa": 131, "shear_modulus_GPa": 66.4, "young_modulus_GPa": 170, "poisson_ratio": 0.28, "elastically_stable": true, "elastic_constants_GPa": {"C11": 219, "C12": 85.3, "C13": 72.8, "C22": 238, "C23": 99.5, "C33": 212, "C44": 97.1, "C55": 47.0, "C66": 60.7}, "density_g_per_cm3": 6.39, "hydrostatic_bulk_modulus_GPa": 130, "bulk_modulus_bounds_GPa": [130, 132], "shear_modulus_bounds_GPa": [64.4, 68.4], "universal_anisotropy_index": 0.32, "bulk_over_shear_modulus": 1.97, "young_moduli_along_x_y_z_GPa": [180, 178, 163], "linear_compressibilities_along_x_y_z_per_TPa": [2.86, 2.01, 2.8], "longitudinal_sound_speed_km_per_s": 5.86, "transverse_sound_speed_km_per_s": 3.22, "mean_sound_speed_km_per_s": 3.59, "debye_temperature_K": 442, "minimum_lattice_thermal_conductivity_W_per_m_K": 1.2}, "structure": {"cell": {"a": 10.605, "b": 3.724, "c": 11.491}, "sites": [["Y", "4c", 0.1281, 0.25, 0.2265], ["Y", "4c", 0.1301, 0.25, 0.5609], ["Hf", "4c", 0.1625, 0.25, 0.8904], ["O", "4c", 0.2347, 0.25, 0.0543], ["O", "4c", 0.2436, 0.25, 0.7332], ["O", "4c", 0.2627, 0.25, 0.392], ["O", "4c", 0.4848, 0.25, 0.6496], ["O", "4c", 0.5001, 0.25, 0.1055]], "relaxed_in": "r²SCAN", "starting_structure": "a calculated one from the Materials Project"}, "ground_state": {"method": "r²SCAN", "program": "dft", "energy_above_hull_meV_per_atom": 72, "magnetic_order": "none"}, "notes_on_the_results": {"notes": ["The remaining notes are on the crystal's structure and ground state.", "Another structure of this formula, one from the Materials Project in space group Pnma too but with its atoms arranged differently, lies 40 meV per atom below the crystal."]}, "run_times": {"this_property": ["r²SCAN relaxation in a fixed cell for the elastic constants, 7 runs (32 atoms, 40 k-points): from 33 s to 85 s (both of those: 5 steps) on 16 vCPUs (Intel Xeon), summing to 6.2 min."]}}